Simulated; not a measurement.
{"formula": "BiCdIrO6", "space_group": "P-31c", "property": "relaxed structure and formation energy", "method": {"name": "r²SCAN", "program": "dft", "known_error": "On oxides and halides in our tests, it missed measured formation enthalpies by 0.07 eV per atom and volumes by 1% on average. Its competing phases and elements may have used any of our builds. Put on one zero, their energies agreed within 0.13 meV per atom in nine of ten, but about one magnetic run in fifty ended in another state."}, "notes": ["A learned potential took the relaxation's first steps, and DFT finished it. No distortion of lower symmetry was looked for, except any that an order of spins or orbitals brings, so the crystal may be unstable against one.", "The values with spin–orbit coupling rest on a further run, with no atom moved and the spins started along c. All the others leave it out. In our tests on four compounds of Pb, formation energies lay 0.12 eV per atom below measured enthalpies on average without the coupling, and 0.03 below with it.", "The hull is built from a list of measured and predicted phases of these elements, in the same method. Most of those were relaxed by a learned potential and then loosely by DFT, which in a few left the potential's cell as it was.", "In our tests the cohesive energies of 22 transition metals missed by 0.4 eV per atom on average, and a compound carries its elements' errors in proportion.", "Without spin–orbit coupling, which lowers free atoms of Tl, Pb, Bi and Po, the cohesive energy is too high.", "The formation energy is relative to rhombohedral Bi, hcp Cd, fcc Ir and O₂ molecules.", "Our list of phases has no other structure of this formula, so none was compared.", "Its two gaps alone don't show whether spin–orbit coupling has inverted the bands.", "With spin–orbit coupling a gap in r²SCAN is usually too narrow, unless the bands are inverted, so it needn't be nearer the real one than the gap without.", "The magnetic orders were compared without spin–orbit coupling, which is strong on Ir, and can change which is lowest.", "r²SCAN can choose the wrong magnetic order, or give one to a crystal that really has none."], "caution": "Some of these results are doubtful; see the notes after them.", "values": {"formation_energy_eV_per_atom": -0.97, "energy_above_hull_meV_per_atom": 36, "cohesive_energy_eV_per_atom": 4.03, "band_gap_eV": 0.38, "gap_is_direct": false, "least_direct_gap_eV": 0.45, "density_g_per_cm3": 8.53, "volume_Å3_per_atom": 13.19, "magnetic_order": "antiferromagnetic", "kind_of_order_is_decided_in_this_method": true, "net_moment_μB_per_formula_unit": 0.0, "formation_energy_with_spin_orbit_eV_per_atom": -0.926, "band_gap_with_spin_orbit_eV": 0.12, "dimensions_of_bonding": 3, "is_polar": false, "nearest_neighbours_Å": {"Ir–O": 1.93, "Bi–O": 2.18, "Cd–O": 2.32}, "neighbours": {"Bi": "6 O at 2.18 Å [BiO₆ octahedron, angles 74 to 98°]", "Cd": "6 O at 2.32 Å [CdO₆ octahedron, angles 86 to 94°]", "Ir": "6 O at 1.93 Å [IrO₆ octahedron, angles 86 to 93°]", "O": "1 Ir at 1.93 Å, 1 Bi at 2.18 Å and 1 Cd at 2.32 Å"}, "shortest_distances_of_other_pairs_Å": {"Bi–Ir": 3.16, "Bi–Cd": 3.9, "Cd–Ir": 3.9}, "lowest_mixture_of_other_formulas": [{"formula": "Cd2Ir2O7", "space_group": "Fd-3m", "share_of_atoms": 0.611, "formation_energy_eV_per_atom": -1.045, "structure_is_from": "OQMD"}, {"formula": "BiO2", "space_group": "C2/c", "share_of_atoms": 0.333, "formation_energy_eV_per_atom": -1.1, "structure_is_from": "the Materials Project"}, {"formula": "O2", "space_group": "C2/m", "share_of_atoms": 0.056, "formation_energy_eV_per_atom": -0.028, "structure_is_from": "the Materials Project"}], "energy_above_that_mixture_meV_per_atom": 36}, "structure": {"cell": {"a": 5.466, "c": 9.178}, "sites": [["Bi", "2c", "1/3", "2/3", 0.25], ["Cd", "2b", 0, 0, 0], ["Ir", "2d", "2/3", "1/3", 0.25], ["O", "12i", 0.0348, 0.3752, 0.6341]], "relaxed_in": "r²SCAN", "before_relaxation": {"source": "a calculated one from the Alexandria database", "space_group": "P-31c", "cell": {"a": 5.563, "c": 9.277}, "sites": [["Bi", "2c", "1/3", "2/3", 0.25], ["Cd", "2b", 0, 0, 0], ["Ir", "2d", "2/3", "1/3", 0.25], ["O", "12i", 0.038, 0.3786, 0.6333]]}}, "notes_on_the_results": {"notes": ["Through its 6 O, Bi shares edges with 3 Ir, and corners with 6 Cd. Through its 6 O, Cd shares corners with 6 Bi and 6 Ir. Through its 6 O, Ir shares edges with 3 Bi, and corners with 6 Cd.", "The band gap is indirect, from a point near k = (0.66, −0.33, 0.41) to a point near k = (0.14, 0.14, 0.31). The least direct gap lies at a point near k = (0.66, −0.33, 0.35). Here k is in the reciprocal axes of the conventional cell.", "Without a U, the gap in r²SCAN of a compound with moments on an open d shell can be several times too narrow."]}, "run_times": {"relaxation_and_ground_state": ["The learned potential PET-MAD, first guess at the structure, which DFT may not use (18 atoms): 11 s on 4 vCPUs (AMD EPYC).", "r²SCAN single point, 7 runs (18 atoms): from 10 s (75 k-points, light settings) to 24 s (75 k-points, spin-polarised, light settings) on 4 vCPUs (Intel Xeon), summing to 2.1 min.", "r²SCAN single point, 7 runs (spin-polarised): from 7 s (18 atoms, 192 k-points) to 29 s (36 atoms, 54 k-points, light settings) on 16 vCPUs, summing to 2.0 min.", "r²SCAN relaxation (18 atoms, 81 k-points, spin-polarised, 7 steps): 17 s on 16 vCPUs (Intel Xeon).", "r²SCAN single point with band energies, 5 runs (18 atoms, spin-polarised): from 6 s (75 k-points, bands at 13 k-points) to 41 s (196 k-points, bands at 49 k-points) on 16 vCPUs, summing to 1.8 min.", "r²SCAN+SOC single point with band energies, 2 runs (18 atoms, 75 k-points): 51 s (bands at 13 k-points) and 51 s (with a search for the band edges over many further k-points) on 16 vCPUs (Intel Xeon).", "Together these used 1.7 vCPU-hours."]}}